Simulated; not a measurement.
{"material": "amorphous Nd₀.₆Ti₀.₄O₁.₇ on GaN", "family": "amorphous insulators on GaN and silicon carbide", "design": {"channel": "GaN", "host": "Nd", "guest": "Ti", "share": 0.4, "nitrogen": 0}, "what": "one periodic stack of amorphous Nd₀.₆Ti₀.₄O₁.₇ and GaN(0001), with two interfaces", "formula": "Ga120Nd24Ti16H18N120O77", "method": "Quenched from the melt with the learned potential PET-MAD, and partly relaxed in r²SCAN (our DFT code) with the channel's inner planes held. The barriers use this stack's line-up, HSE06 edges for the channel, and dielectric-dependent PBE0 edges for the vibrating glass. The channel is two mirrored halves, whose backs are capped with hydrogen and face each other across a gap.", "check_against_measurements": {"summary": "Barriers for holes were compared with 18 photoemission values from three groups, mostly of simple oxides on GaN. A change of insulator within one group's values was 0.63 eV off, against 1.03 eV for predicting no change, but among the metal oxides alone it was hardly better than predicting no change. Barriers for electrons failed the same check (1.6 eV off, no better than no change), and oxynitrides, the interface's own dipole and the other properties are unchecked.", "properties": {"barrier for holes": {"bar": "missed, with an error in a change of 0.63 eV, where 0.5 was allowed and predicting no change gives 1.03", "least_change_taken_as_resolved": "0.65 eV"}}, "failed": {"barrier for electrons": "an error in a change of 1.63 eV, against a bar of 0.50 and 1.60 for predicting no change"}}, "known_limit": "Against 12 measured cases on GaN and SiC, ten of this method's conduction edges were within about 0.8 eV, as often high as low. MgO's was about 3 eV too low, and that of an oxide of Al and Ti 1.5 eV too high. So a change in the barrier for electrons between insulators was no better than predicting none. Where our DFT code holds a lanthanide's 4f shell in the core, it uses pslibrary's PAW files with an added f projector. That projector was set by agreement with VASP, so a repeat in VASP isn't wholly independent.", "caveats": ["The learned potential treated Nd as La. DFT has Nd with its 4f shell in the core, so the edges leave out any 4f levels.", "By our own rule, a cell is partly crystallised if its cations' strongest Bragg peak is over half a perfect crystal's. Glassy ones have 0.15 to 0.4 of it, and some lie between.", "The hybrid's gaps of these glasses can miss those of real films by about 2 eV either way. Silica's is 9.9 eV against a measured 8.9 (Afanas'ev and Stesmans, 2000), and MgO's barriers on GaN are 2.3 eV for holes and 0.1 for electrons, against a measured 1.2 and 2.8 (Supardan and colleagues, 2019)."], "quench_ps": 13.8, "partly_crystallised": false, "strongest_bragg_peak_of_the_cations": 0.245, "barriers_ev": {"electrons": 1.221, "holes": 0.818}, "r2scan_gap_at_one_k_point_ev": 2.163, "largest_force_left_ev_angstrom": 0.136, "structure_from_learned_potential": {"lattice_angstrom": [[9.567, 5.524, 0.0], [-9.567, 5.524, 0.0], [0.0, 0.0, 47.193]], "sites_fractional": [["Ga", 0.9956, 0.4957, 0.5917], ["Ga", 0.1611, 0.8249, 0.5976], ["Ga", 0.0015, 0.9934, 0.5937], ["Ga", 0.1544, 0.3199, 0.5924], ["Ga", 0.3179, 0.65, 0.5951], ["Ga", 0.334, 0.1666, 0.5925], ["Ga", 0.4963, 0.497, 0.5923], ["Ga", 0.6602, 0.825, 0.5964], ["Ga", 0.494, 0.9915, 0.5985], ["Ga", 0.6623, 0.3276, 0.5937], ["Ga", 0.8313, 0.6635, 0.5935], ["Ga", 0.827, 0.1627, 0.5957], ["N", 0.1633, 0.664, 0.5803], ["N", 0.3297, 0.9944, 0.5829], ["N", 0.1649, 0.1606, 0.5798], ["N", 0.3258, 0.4893, 0.5809], ["N", 0.4915, 0.8223, 0.5836], ["N", 0.4998, 0.3328, 0.5797], ["N", 0.6639, 0.6641, 0.5809], ["N", 0.8291, 0.9933, 0.5829], ["N", 0.6581, 0.1583, 0.5818], ["N", 0.827, 0.4952, 0.5808], ["N", 0.9984, 0.8263, 0.5806], ["N", 0.9905, 0.3258, 0.5794], ["Ga", 0.1669, 0.6675, 0.5394], ["Ga", 0.333, 0.9982, 0.5406], ["Ga", 0.1665, 0.1659, 0.5387], ["Ga", 0.3323, 0.4991, 0.5392], ["Ga", 0.499, 0.8323, 0.5408], ["Ga", 0.5003, 0.3333, 0.5387], ["Ga", 0.6669, 0.6673, 0.5393], ["Ga", 0.8327, 0.9992, 0.5404], ["Ga", 0.6653, 0.1649, 0.5401], ["Ga", 0.8323, 0.4994, 0.5391], ["Ga", 0.0008, 0.8325, 0.5395], ["Ga", 0.9982, 0.3319, 0.5387], ["N", 0.0, 0.5, 0.5259], ["N", 0.1667, 0.8333, 0.5259], ["N", 0.0, 0.0, 0.5259], ["N", 0.1667, 0.3333, 0.5259], ["N", 0.3333, 0.6667, 0.5259], ["N", 0.3333, 0.1667, 0.5259], ["N", 0.5, 0.5, 0.5259], ["N", 0.6667, 0.8333, 0.5259], ["N", 0.5, 0.0, 0.5259], ["N", 0.6667, 0.3333, 0.5259], ["N", 0.8333, 0.6667, 0.5259], ["N", 0.8333, 0.1667, 0.5259], ["Ga", 0.0, 0.5, 0.4845], ["Ga", 0.1667, 0.8333, 0.4845], ["Ga", 0.0, 0.0, 0.4845], ["Ga", 0.1667, 0.3333, 0.4845], ["Ga", 0.3333, 0.6667, 0.4845], ["Ga", 0.3333, 0.1667, 0.4845], ["Ga", 0.5, 0.5, 0.4845], ["Ga", 0.6667, 0.8333, 0.4845], ["Ga", 0.5, 0.0, 0.4845], ["Ga", 0.6667, 0.3333, 0.4845], ["Ga", 0.8333, 0.6667, 0.4845], ["Ga", 0.8333, 0.1667, 0.4845], ["N", 0.1667, 0.6667, 0.4709], ["N", 0.3333, 1.0, 0.4709], ["N", 0.1667, 0.1667, 0.4709], ["N", 0.3333, 0.5, 0.4709], ["N", 0.5, 0.8333, 0.4709], ["N", 0.5, 0.3333, 0.4709], ["N", 0.6667, 0.6667, 0.4709], ["N", 0.8333, 1.0, 0.4709], ["N", 0.6667, 0.1667, 0.4709], ["N", 0.8333, 0.5, 0.4709], ["N", 0.0, 0.8333, 0.4709], ["N", 1.0, 0.3333, 0.4709], ["Ga", 0.1667, 0.6667, 0.4294], ["Ga", 0.3333, 1.0, 0.4294], ["Ga", 0.1667, 0.1667, 0.4294], ["Ga", 0.3333, 0.5, 0.4294], ["Ga", 0.5, 0.8333, 0.4294], ["Ga", 0.5, 0.3333, 0.4294], ["Ga", 0.6667, 0.6667, 0.4294], ["Ga", 0.8333, 1.0, 0.4294], ["Ga", 0.6667, 0.1667, 0.4294], ["Ga", 0.8333, 0.5, 0.4294], ["Ga", 0.0, 0.8333, 0.4294], ["Ga", 1.0, 0.3333, 0.4294], ["N", 0.0, 0.5, 0.4159], ["N", 0.1667, 0.8333, 0.4159], ["N", 0.0, 0.0, 0.4159], ["N", 0.1667, 0.3333, 0.4159], ["N", 0.3333, 0.6667, 0.4159], ["N", 0.3333, 0.1667, 0.4159], ["N", 0.5, 0.5, 0.4159], ["N", 0.6667, 0.8333, 0.4159], ["N", 0.5, 0.0, 0.4159], ["N", 0.6667, 0.3333, 0.4159], ["N", 0.8333, 0.6667, 0.4159], ["N", 0.8333, 0.1667, 0.4159], ["Ga", 0.0, 0.5, 0.3744], ["Ga", 0.1667, 0.8333, 0.3744], ["Ga", 0.0, 0.0, 0.3744], ["Ga", 0.1667, 0.3333, 0.3744], ["Ga", 0.3333, 0.6667, 0.3744], ["Ga", 0.3333, 0.1667, 0.3744], ["Ga", 0.5, 0.5, 0.3744], ["Ga", 0.6667, 0.8333, 0.3744], ["Ga", 0.5, 0.0, 0.3744], ["Ga", 0.6667, 0.3333, 0.3744], ["Ga", 0.8333, 0.6667, 0.3744], ["Ga", 0.8333, 0.1667, 0.3744], ["N", 0.1667, 0.6667, 0.3608], ["N", 0.3333, 1.0, 0.3608], ["N", 0.1667, 0.1667, 0.3608], ["N", 0.3333, 0.5, 0.3608], ["N", 0.5, 0.8333, 0.3608], ["N", 0.5, 0.3333, 0.3608], ["N", 0.6667, 0.6667, 0.3608], ["N", 0.8333, 1.0, 0.3608], ["N", 0.6667, 0.1667, 0.3608], ["N", 0.8333, 0.5, 0.3608], ["N", 0.0, 0.8333, 0.3608], ["N", 1.0, 0.3333, 0.3608], ["H", 0.3333, 1.0, 0.3392], ["H", 0.1667, 0.1667, 0.3392], ["H", 0.3333, 0.5, 0.3392], ["H", 0.5, 0.8333, 0.3392], ["H", 0.6667, 0.6667, 0.3392], ["H", 0.6667, 0.1667, 0.3392], ["H", 0.8333, 0.5, 0.3392], ["H", 0.0, 0.8333, 0.3392], ["H", 1.0, 0.3333, 0.3392], ["Ga", 0.0068, 0.4979, 0.0002], ["Ga", 0.1716, 0.8364, 0.9976], ["Ga", 0.001, 0.9953, 0.9979], ["Ga", 0.1637, 0.3237, 0.0022], ["Ga", 0.3405, 0.6641, 0.0093], ["Ga", 0.339, 0.1649, 0.0007], ["Ga", 0.5075, 0.5196, 0.9999], ["Ga", 0.6513, 0.8147, 0.0027], ["Ga", 0.507, 0.9954, 0.9978], ["Ga", 0.6736, 0.3391, 0.9984], ["Ga", 0.8371, 0.6654, 0.9983], ["Ga", 0.8363, 0.1663, 0.9989], ["N", 0.1717, 0.6679, 0.0134], ["N", 0.3408, 0.9978, 0.0127], ["N", 0.1674, 0.1596, 0.0143], ["N", 0.3304, 0.4913, 0.0148], ["N", 0.5008, 0.8342, 0.017], ["N", 0.5045, 0.3427, 0.0109], ["N", 0.6774, 0.6657, 0.0162], ["N", 0.8277, 0.9916, 0.0108], ["N", 0.6687, 0.1683, 0.012], ["N", 0.8422, 0.5019, 0.0128], ["N", 0.0037, 0.8312, 0.0123], ["N", 0.0012, 0.3302, 0.0146], ["Ga", 0.165, 0.6674, 0.0556], ["Ga", 0.3344, 0.9988, 0.0543], ["Ga", 0.1665, 0.1646, 0.0552], ["Ga", 0.3331, 0.4966, 0.0566], ["Ga", 0.502, 0.8362, 0.0574], ["Ga", 0.5011, 0.3348, 0.054], ["Ga", 0.6686, 0.6663, 0.0563], ["Ga", 0.8335, 0.9994, 0.054], ["Ga", 0.6668, 0.167, 0.054], ["Ga", 0.8341, 0.5006, 0.0545], ["Ga", 0.0001, 0.8329, 0.054], ["Ga", 0.9996, 0.3329, 0.0555], ["N", 0.0, 0.5, 0.0686], ["N", 0.1667, 0.8333, 0.0686], ["N", 0.0, 0.0, 0.0686], ["N", 0.1667, 0.3333, 0.0686], ["N", 0.3333, 0.6667, 0.0686], ["N", 0.3333, 0.1667, 0.0686], ["N", 0.5, 0.5, 0.0686], ["N", 0.6667, 0.8333, 0.0686], ["N", 0.5, 0.0, 0.0686], ["N", 0.6667, 0.3333, 0.0686], ["N", 0.8333, 0.6667, 0.0686], ["N", 0.8333, 0.1667, 0.0686], ["Ga", 0.0, 0.5, 0.1101], ["Ga", 0.1667, 0.8333, 0.1101], ["Ga", 0.0, 0.0, 0.1101], ["Ga", 0.1667, 0.3333, 0.1101], ["Ga", 0.3333, 0.6667, 0.1101], ["Ga", 0.3333, 0.1667, 0.1101], ["Ga", 0.5, 0.5, 0.1101], ["Ga", 0.6667, 0.8333, 0.1101], ["Ga", 0.5, 0.0, 0.1101], ["Ga", 0.6667, 0.3333, 0.1101], ["Ga", 0.8333, 0.6667, 0.1101], ["Ga", 0.8333, 0.1667, 0.1101], ["N", 0.1667, 0.6667, 0.1236], ["N", 0.3333, 1.0, 0.1236], ["N", 0.1667, 0.1667, 0.1236], ["N", 0.3333, 0.5, 0.1236], ["N", 0.5, 0.8333, 0.1236], ["N", 0.5, 0.3333, 0.1236], ["N", 0.6667, 0.6667, 0.1236], ["N", 0.8333, 1.0, 0.1236], ["N", 0.6667, 0.1667, 0.1236], ["N", 0.8333, 0.5, 0.1236], ["N", 0.0, 0.8333, 0.1236], ["N", 1.0, 0.3333, 0.1236], ["Ga", 0.1667, 0.6667, 0.1651], ["Ga", 0.3333, 1.0, 0.1651], ["Ga", 0.1667, 0.1667, 0.1651], ["Ga", 0.3333, 0.5, 0.1651], ["Ga", 0.5, 0.8333, 0.1651], ["Ga", 0.5, 0.3333, 0.1651], ["Ga", 0.6667, 0.6667, 0.1651], ["Ga", 0.8333, 1.0, 0.1651], ["Ga", 0.6667, 0.1667, 0.1651], ["Ga", 0.8333, 0.5, 0.1651], ["Ga", 0.0, 0.8333, 0.1651], ["Ga", 1.0, 0.3333, 0.1651], ["N", 0.0, 0.5, 0.1787], ["N", 0.1667, 0.8333, 0.1787], ["N", 0.0, 0.0, 0.1787], ["N", 0.1667, 0.3333, 0.1787], ["N", 0.3333, 0.6667, 0.1787], ["N", 0.3333, 0.1667, 0.1787], ["N", 0.5, 0.5, 0.1787], ["N", 0.6667, 0.8333, 0.1787], ["N", 0.5, 0.0, 0.1787], ["N", 0.6667, 0.3333, 0.1787], ["N", 0.8333, 0.6667, 0.1787], ["N", 0.8333, 0.1667, 0.1787], ["Ga", 0.0, 0.5, 0.2201], ["Ga", 0.1667, 0.8333, 0.2201], ["Ga", 0.0, 0.0, 0.2201], ["Ga", 0.1667, 0.3333, 0.2201], ["Ga", 0.3333, 0.6667, 0.2201], ["Ga", 0.3333, 0.1667, 0.2201], ["Ga", 0.5, 0.5, 0.2201], ["Ga", 0.6667, 0.8333, 0.2201], ["Ga", 0.5, 0.0, 0.2201], ["Ga", 0.6667, 0.3333, 0.2201], ["Ga", 0.8333, 0.6667, 0.2201], ["Ga", 0.8333, 0.1667, 0.2201], ["N", 0.1667, 0.6667, 0.2337], ["N", 0.3333, 1.0, 0.2337], ["N", 0.1667, 0.1667, 0.2337], ["N", 0.3333, 0.5, 0.2337], ["N", 0.5, 0.8333, 0.2337], ["N", 0.5, 0.3333, 0.2337], ["N", 0.6667, 0.6667, 0.2337], ["N", 0.8333, 1.0, 0.2337], ["N", 0.6667, 0.1667, 0.2337], ["N", 0.8333, 0.5, 0.2337], ["N", 0.0, 0.8333, 0.2337], ["N", 1.0, 0.3333, 0.2337], ["H", 0.3333, 1.0, 0.2553], ["H", 0.1667, 0.1667, 0.2553], ["H", 0.3333, 0.5, 0.2553], ["H", 0.5, 0.8333, 0.2553], ["H", 0.6667, 0.6667, 0.2553], ["H", 0.6667, 0.1667, 0.2553], ["H", 0.8333, 0.5, 0.2553], ["H", 0.0, 0.8333, 0.2553], ["H", 1.0, 0.3333, 0.2553], ["O", 0.0268, 0.9915, 0.6321], ["Ti", 0.4369, 0.2085, 0.7269], ["O", 0.764, 0.0789, 0.6991], ["O", 0.4891, 0.9734, 0.6378], ["O", 0.5992, 0.8899, 0.7893], ["O", 0.2294, 0.3505, 0.7317], ["O", 0.0362, 0.5851, 0.795], ["Nd", 0.6767, 0.1583, 0.9287], ["O", 0.9448, 0.643, 0.8498], ["Nd", 0.4237, 0.7556, 0.6646], ["O", 0.0897, 0.2802, 0.6299], ["O", 0.5231, 0.6703, 0.9741], ["Nd", 0.8822, 0.0203, 0.8694], ["O", 0.7871, 0.7734, 0.6857], ["O", 0.0593, 0.502, 0.9619], ["O", 0.3927, 0.64, 0.8248], ["O", 0.3757, 0.8836, 0.7529], ["Nd", 0.2928, 0.7028, 0.9427], ["O", 0.8952, 0.1294, 0.7606], ["Ti", 0.8735, 0.5568, 0.8159], ["Ti", 0.6895, 0.6564, 0.6559], ["O", 0.4381, 0.4183, 0.795], ["O", 0.2593, 0.9186, 0.8044], ["Nd", 0.0237, 0.505, 0.8782], ["O", 0.1636, 0.0905, 0.9094], ["Nd", 0.5664, 0.2995, 0.8042], ["Ti", 0.0357, 0.3519, 0.9414], ["O", 0.8261, 0.6663, 0.6337], ["Ti", 0.7267, 0.4983, 0.9322], ["O", 0.6914, 0.5393, 0.8243], ["O", 0.0431, 0.0674, 0.6929], ["Nd", 0.2891, 0.6983, 0.7887], ["O", 0.9726, 0.4296, 0.7468], ["O", 0.6969, 0.9784, 0.8993], ["O", 0.4687, 0.391, 0.7365], ["O", 0.279, 0.0326, 0.7234], ["O", 0.2271, 0.6707, 0.6981], ["O", 0.7958, 0.5272, 0.7743], ["O", 0.9971, 0.4915, 0.6303], ["O", 0.1964, 0.4176, 0.7868], ["Ti", 0.5108, 0.3563, 0.6504], ["Ti", 0.1034, 0.4231, 0.6493], ["Nd", 0.653, 0.1573, 0.6673], ["O", 0.6993, 0.3603, 0.9597], ["O", 0.6514, 0.7948, 0.6373], ["O", 0.4653, 0.7022, 0.912], ["Ti", 0.3407, 0.4338, 0.7642], ["O", 0.4452, 0.929, 0.6979], ["Nd", 0.7392, 0.6328, 0.8706], ["O", 0.809, 0.38, 0.825], ["O", 0.2114, 0.4702, 0.9186], ["O", 0.2342, 0.9516, 0.8674], ["O", 0.2105, 0.3944, 0.6788], ["O", 0.8882, 0.6162, 0.7198], ["Nd", 0.9976, 0.8938, 0.7245], ["Nd", 0.6909, 0.8083, 0.9334], ["O", 0.8723, 0.2029, 0.9606], ["O", 0.0761, 0.3861, 0.8446], ["Ti", 0.2612, 0.9735, 0.7669], ["Nd", 0.9148, 0.9786, 0.7916], ["O", 0.151, 0.8117, 0.6364], ["Nd", 0.6028, 0.6776, 0.8024], ["O", 0.6386, 0.3449, 0.9057], ["O", 0.6569, 0.4938, 0.6759], ["O", 0.6722, 0.1667, 0.7854], ["O", 0.7981, 0.6548, 0.9601], ["O", 0.4599, 0.0343, 0.9055], ["O", 0.4373, 0.6179, 0.761], ["Nd", 0.4401, 0.8715, 0.8769], ["O", 0.7939, 0.1407, 0.6343], ["Ti", 0.1931, 0.1636, 0.9449], ["O", 0.359, 0.2077, 0.6314], ["Ti", 0.2264, 0.0184, 0.8345], ["O", 0.319, 0.1342, 0.9623], ["O", 0.5158, 0.5057, 0.633], ["O", 0.4838, 0.5901, 0.6938], ["Ti", 0.9564, 0.5807, 0.753], ["O", 0.1204, 0.8321, 0.6927], ["O", 0.0234, 0.0035, 0.959], ["Nd", 0.2751, 0.3887, 0.8343], ["O", 0.3605, 0.339, 0.9276], ["O", 0.5355, 0.0276, 0.8394], ["O", 0.1997, 0.7194, 0.9013], ["O", 0.3986, 0.273, 0.686], ["O", 0.9671, 0.3834, 0.6779], ["Ti", 0.269, 0.8305, 0.7148], ["O", 0.8819, 0.5877, 0.9096], ["Nd", 0.9791, 0.6209, 0.6681], ["Ti", 0.4028, 0.4996, 0.91], ["O", 0.8326, 0.1016, 0.8237], ["O", 0.8623, 0.8389, 0.8984], ["O", 0.5402, 0.9548, 0.9618], ["O", 0.9263, 0.3127, 0.9098], ["O", 0.1209, 0.7713, 0.7498], ["Nd", 0.9994, 0.2677, 0.7157], ["O", 0.4156, 0.1572, 0.7668], ["O", 0.6133, 0.5744, 0.9179], ["O", 0.4233, 0.4532, 0.8746], ["O", 0.1133, 0.0043, 0.7686], ["O", 0.1509, 0.2965, 0.9628], ["Nd", 0.8674, 0.0073, 0.659], ["O", 0.0779, 0.0485, 0.833], ["O", 0.1709, 0.8115, 0.9591], ["O", 0.7879, 0.7906, 0.7598], ["O", 0.757, 0.8201, 0.8402], ["O", 0.2719, 0.5902, 0.6336], ["Nd", 0.9495, 0.323, 0.7946], ["Ti", 0.6526, 0.0397, 0.8121], ["Nd", 0.2053, 0.0236, 0.6611], ["O", 0.5914, 0.2079, 0.7191], ["Nd", 0.6256, 0.0219, 0.7415], ["O", 0.6399, 0.3215, 0.6339], ["Ti", 0.3486, 0.4099, 0.6998], ["Nd", 0.4064, 0.203, 0.8912], ["O", 0.3727, 0.2014, 0.838], ["Nd", 0.673, 0.6022, 0.7262], ["Nd", 0.0702, 0.8386, 0.9171]]}, "structure_after_r2scan": {"lattice_angstrom": [[9.567, 5.524, 0.0], [-9.567, 5.524, 0.0], [0.0, 0.0, 47.193]], "sites_fractional": [["Ga", 0.9972, 0.5007, 0.5924], ["Ga", 0.1626, 0.8314, 0.598], ["Ga", 0.9996, 0.9979, 0.5946], ["Ga", 0.1561, 0.3259, 0.5931], ["Ga", 0.3213, 0.6575, 0.5951], ["Ga", 0.3354, 0.1701, 0.5934], ["Ga", 0.4975, 0.5008, 0.5926], ["Ga", 0.6619, 0.8294, 0.5969], ["Ga", 0.4957, 0.9946, 0.5983], ["Ga", 0.663, 0.3309, 0.5948], ["Ga", 0.8326, 0.6672, 0.5946], ["Ga", 0.8281, 0.1662, 0.5969], ["N", 0.1648, 0.6695, 0.5805], ["N", 0.3319, 0.9989, 0.5828], ["N", 0.1656, 0.1647, 0.5805], ["N", 0.3273, 0.4944, 0.5811], ["N", 0.4942, 0.8266, 0.5831], ["N", 0.501, 0.3362, 0.5801], ["N", 0.6657, 0.6679, 0.5812], ["N", 0.8288, 0.9976, 0.5828], ["N", 0.6601, 0.1627, 0.5822], ["N", 0.8275, 0.4985, 0.5812], ["N", 0.9982, 0.8311, 0.5812], ["N", 0.991, 0.3298, 0.5799], ["Ga", 0.167, 0.6683, 0.5396], ["Ga", 0.3332, 0.9989, 0.5408], ["Ga", 0.1666, 0.1663, 0.5393], ["Ga", 0.3323, 0.4995, 0.5395], ["Ga", 0.4994, 0.8328, 0.5408], ["Ga", 0.5005, 0.3336, 0.5391], ["Ga", 0.6674, 0.6679, 0.5397], ["Ga", 0.8325, 0.9998, 0.5406], ["Ga", 0.6656, 0.1656, 0.5405], ["Ga", 0.8322, 0.4998, 0.5396], ["Ga", 0.0007, 0.8331, 0.54], ["Ga", 0.9979, 0.3323, 0.5392], ["N", 0.0, 0.5, 0.5259], ["N", 0.1667, 0.8333, 0.5259], ["N", 0.0, 0.0, 0.5259], ["N", 0.1667, 0.3333, 0.5259], ["N", 0.3333, 0.6667, 0.5259], ["N", 0.3333, 0.1667, 0.5259], ["N", 0.5, 0.5, 0.5259], ["N", 0.6667, 0.8333, 0.5259], ["N", 0.5, 0.0, 0.5259], ["N", 0.6667, 0.3333, 0.5259], ["N", 0.8333, 0.6667, 0.5259], ["N", 0.8333, 0.1667, 0.5259], ["Ga", 0.0, 0.5, 0.4845], ["Ga", 0.1667, 0.8333, 0.4845], ["Ga", 0.0, 0.0, 0.4845], ["Ga", 0.1667, 0.3333, 0.4845], ["Ga", 0.3333, 0.6667, 0.4845], ["Ga", 0.3333, 0.1667, 0.4845], ["Ga", 0.5, 0.5, 0.4845], ["Ga", 0.6667, 0.8333, 0.4845], ["Ga", 0.5, 0.0, 0.4845], ["Ga", 0.6667, 0.3333, 0.4845], ["Ga", 0.8333, 0.6667, 0.4845], ["Ga", 0.8333, 0.1667, 0.4845], ["N", 0.1667, 0.6667, 0.4709], ["N", 0.3333, 1.0, 0.4709], ["N", 0.1667, 0.1667, 0.4709], ["N", 0.3333, 0.5, 0.4709], ["N", 0.5, 0.8333, 0.4709], ["N", 0.5, 0.3333, 0.4709], ["N", 0.6667, 0.6667, 0.4709], ["N", 0.8333, 1.0, 0.4709], ["N", 0.6667, 0.1667, 0.4709], ["N", 0.8333, 0.5, 0.4709], ["N", 0.0, 0.8333, 0.4709], ["N", 1.0, 0.3333, 0.4709], ["Ga", 0.1667, 0.6667, 0.4294], ["Ga", 0.3333, 1.0, 0.4294], ["Ga", 0.1667, 0.1667, 0.4294], ["Ga", 0.3333, 0.5, 0.4294], ["Ga", 0.5, 0.8333, 0.4294], ["Ga", 0.5, 0.3333, 0.4294], ["Ga", 0.6667, 0.6667, 0.4294], ["Ga", 0.8333, 1.0, 0.4294], ["Ga", 0.6667, 0.1667, 0.4294], ["Ga", 0.8333, 0.5, 0.4294], ["Ga", 0.0, 0.8333, 0.4294], ["Ga", 1.0, 0.3333, 0.4294], ["N", 0.0, 0.5, 0.4159], ["N", 0.1667, 0.8333, 0.4159], ["N", 0.0, 0.0, 0.4159], ["N", 0.1667, 0.3333, 0.4159], ["N", 0.3333, 0.6667, 0.4159], ["N", 0.3333, 0.1667, 0.4159], ["N", 0.5, 0.5, 0.4159], ["N", 0.6667, 0.8333, 0.4159], ["N", 0.5, 0.0, 0.4159], ["N", 0.6667, 0.3333, 0.4159], ["N", 0.8333, 0.6667, 0.4159], ["N", 0.8333, 0.1667, 0.4159], ["Ga", 0.0, 0.5, 0.3744], ["Ga", 0.1667, 0.8333, 0.3744], ["Ga", 0.0, 0.0, 0.3744], ["Ga", 0.1667, 0.3333, 0.3744], ["Ga", 0.3333, 0.6667, 0.3744], ["Ga", 0.3333, 0.1667, 0.3744], ["Ga", 0.5, 0.5, 0.3744], ["Ga", 0.6667, 0.8333, 0.3744], ["Ga", 0.5, 0.0, 0.3744], ["Ga", 0.6667, 0.3333, 0.3744], ["Ga", 0.8333, 0.6667, 0.3744], ["Ga", 0.8333, 0.1667, 0.3744], ["N", 0.1667, 0.6667, 0.3608], ["N", 0.3333, 1.0, 0.3608], ["N", 0.1667, 0.1667, 0.3608], ["N", 0.3333, 0.5, 0.3608], ["N", 0.5, 0.8333, 0.3608], ["N", 0.5, 0.3333, 0.3608], ["N", 0.6667, 0.6667, 0.3608], ["N", 0.8333, 1.0, 0.3608], ["N", 0.6667, 0.1667, 0.3608], ["N", 0.8333, 0.5, 0.3608], ["N", 0.0, 0.8333, 0.3608], ["N", 1.0, 0.3333, 0.3608], ["H", 0.3333, 1.0, 0.3392], ["H", 0.1667, 0.1667, 0.3392], ["H", 0.3333, 0.5, 0.3392], ["H", 0.5, 0.8333, 0.3392], ["H", 0.6667, 0.6667, 0.3392], ["H", 0.6667, 0.1667, 0.3392], ["H", 0.8333, 0.5, 0.3392], ["H", 0.0, 0.8333, 0.3392], ["H", 1.0, 0.3333, 0.3392], ["Ga", 0.0097, 0.5035, 0.9998], ["Ga", 0.1724, 0.8377, 0.9982], ["Ga", 0.0021, 0.9978, 0.998], ["Ga", 0.1621, 0.3254, 0.0007], ["Ga", 0.3537, 0.6693, 0.0037], ["Ga", 0.3384, 0.1687, 0.0002], ["Ga", 0.5036, 0.5166, 0.001], ["Ga", 0.6527, 0.8212, 0.0024], ["Ga", 0.5109, 0.0005, 0.9968], ["Ga", 0.6741, 0.3433, 0.9977], ["Ga", 0.8383, 0.6698, 0.9972], ["Ga", 0.836, 0.1707, 0.9972], ["N", 0.1797, 0.6707, 0.0123], ["N", 0.3428, 0.0027, 0.012], ["N", 0.1672, 0.1629, 0.0139], ["N", 0.3285, 0.4916, 0.0145], ["N", 0.5034, 0.8415, 0.0168], ["N", 0.5052, 0.3438, 0.0115], ["N", 0.6753, 0.6682, 0.015], ["N", 0.8298, 0.9966, 0.0104], ["N", 0.6705, 0.1734, 0.0116], ["N", 0.843, 0.5061, 0.0122], ["N", 0.0037, 0.8336, 0.0127], ["N", 0.0008, 0.333, 0.0138], ["Ga", 0.168, 0.6677, 0.0545], ["Ga", 0.3352, 0.9997, 0.0539], ["Ga", 0.1665, 0.1657, 0.0549], ["Ga", 0.332, 0.4978, 0.0559], ["Ga", 0.5007, 0.8358, 0.0568], ["Ga", 0.5011, 0.3347, 0.0541], ["Ga", 0.6688, 0.6668, 0.0558], ["Ga", 0.8335, 0.0003, 0.0537], ["Ga", 0.6669, 0.1674, 0.0536], ["Ga", 0.8345, 0.5012, 0.054], ["Ga", 0.0001, 0.8331, 0.0541], ["Ga", 0.9996, 0.3332, 0.0548], ["N", 0.0, 0.5, 0.0686], ["N", 0.1667, 0.8333, 0.0686], ["N", 0.0, 0.0, 0.0686], ["N", 0.1667, 0.3333, 0.0686], ["N", 0.3333, 0.6667, 0.0686], ["N", 0.3333, 0.1667, 0.0686], ["N", 0.5, 0.5, 0.0686], ["N", 0.6667, 0.8333, 0.0686], ["N", 0.5, 0.0, 0.0686], ["N", 0.6667, 0.3333, 0.0686], ["N", 0.8333, 0.6667, 0.0686], ["N", 0.8333, 0.1667, 0.0686], ["Ga", 0.0, 0.5, 0.1101], ["Ga", 0.1667, 0.8333, 0.1101], ["Ga", 0.0, 0.0, 0.1101], ["Ga", 0.1667, 0.3333, 0.1101], ["Ga", 0.3333, 0.6667, 0.1101], ["Ga", 0.3333, 0.1667, 0.1101], ["Ga", 0.5, 0.5, 0.1101], ["Ga", 0.6667, 0.8333, 0.1101], ["Ga", 0.5, 0.0, 0.1101], ["Ga", 0.6667, 0.3333, 0.1101], ["Ga", 0.8333, 0.6667, 0.1101], ["Ga", 0.8333, 0.1667, 0.1101], ["N", 0.1667, 0.6667, 0.1236], ["N", 0.3333, 1.0, 0.1236], ["N", 0.1667, 0.1667, 0.1236], ["N", 0.3333, 0.5, 0.1236], ["N", 0.5, 0.8333, 0.1236], ["N", 0.5, 0.3333, 0.1236], ["N", 0.6667, 0.6667, 0.1236], ["N", 0.8333, 1.0, 0.1236], ["N", 0.6667, 0.1667, 0.1236], ["N", 0.8333, 0.5, 0.1236], ["N", 0.0, 0.8333, 0.1236], ["N", 1.0, 0.3333, 0.1236], ["Ga", 0.1667, 0.6667, 0.1651], ["Ga", 0.3333, 1.0, 0.1651], ["Ga", 0.1667, 0.1667, 0.1651], ["Ga", 0.3333, 0.5, 0.1651], ["Ga", 0.5, 0.8333, 0.1651], ["Ga", 0.5, 0.3333, 0.1651], ["Ga", 0.6667, 0.6667, 0.1651], ["Ga", 0.8333, 1.0, 0.1651], ["Ga", 0.6667, 0.1667, 0.1651], ["Ga", 0.8333, 0.5, 0.1651], ["Ga", 0.0, 0.8333, 0.1651], ["Ga", 1.0, 0.3333, 0.1651], ["N", 0.0, 0.5, 0.1787], ["N", 0.1667, 0.8333, 0.1787], ["N", 0.0, 0.0, 0.1787], ["N", 0.1667, 0.3333, 0.1787], ["N", 0.3333, 0.6667, 0.1787], ["N", 0.3333, 0.1667, 0.1787], ["N", 0.5, 0.5, 0.1787], ["N", 0.6667, 0.8333, 0.1787], ["N", 0.5, 0.0, 0.1787], ["N", 0.6667, 0.3333, 0.1787], ["N", 0.8333, 0.6667, 0.1787], ["N", 0.8333, 0.1667, 0.1787], ["Ga", 0.0, 0.5, 0.2201], ["Ga", 0.1667, 0.8333, 0.2201], ["Ga", 0.0, 0.0, 0.2201], ["Ga", 0.1667, 0.3333, 0.2201], ["Ga", 0.3333, 0.6667, 0.2201], ["Ga", 0.3333, 0.1667, 0.2201], ["Ga", 0.5, 0.5, 0.2201], ["Ga", 0.6667, 0.8333, 0.2201], ["Ga", 0.5, 0.0, 0.2201], ["Ga", 0.6667, 0.3333, 0.2201], ["Ga", 0.8333, 0.6667, 0.2201], ["Ga", 0.8333, 0.1667, 0.2201], ["N", 0.1667, 0.6667, 0.2337], ["N", 0.3333, 1.0, 0.2337], ["N", 0.1667, 0.1667, 0.2337], ["N", 0.3333, 0.5, 0.2337], ["N", 0.5, 0.8333, 0.2337], ["N", 0.5, 0.3333, 0.2337], ["N", 0.6667, 0.6667, 0.2337], ["N", 0.8333, 1.0, 0.2337], ["N", 0.6667, 0.1667, 0.2337], ["N", 0.8333, 0.5, 0.2337], ["N", 0.0, 0.8333, 0.2337], ["N", 1.0, 0.3333, 0.2337], ["H", 0.3333, 1.0, 0.2553], ["H", 0.1667, 0.1667, 0.2553], ["H", 0.3333, 0.5, 0.2553], ["H", 0.5, 0.8333, 0.2553], ["H", 0.6667, 0.6667, 0.2553], ["H", 0.6667, 0.1667, 0.2553], ["H", 0.8333, 0.5, 0.2553], ["H", 0.0, 0.8333, 0.2553], ["H", 1.0, 0.3333, 0.2553], ["O", 0.0139, 0.0049, 0.6331], ["Ti", 0.4431, 0.2371, 0.7264], ["O", 0.7731, 0.1064, 0.6996], ["O", 0.496, 0.9751, 0.6373], ["O", 0.6379, 0.9328, 0.7869], ["O", 0.2347, 0.3819, 0.7315], ["O", 0.0276, 0.6142, 0.7941], ["Nd", 0.669, 0.1752, 0.9267], ["O", 0.9252, 0.6597, 0.8498], ["Nd", 0.4314, 0.7701, 0.6657], ["O", 0.1022, 0.3049, 0.6307], ["O", 0.5022, 0.6775, 0.9748], ["Nd", 0.8657, 0.0198, 0.8673], ["O", 0.7947, 0.7891, 0.6861], ["O", 0.0516, 0.5108, 0.9609], ["O", 0.3938, 0.6838, 0.8233], ["O", 0.3876, 0.9141, 0.7521], ["Nd", 0.2628, 0.7046, 0.9385], ["O", 0.9041, 0.1693, 0.7602], ["Ti", 0.861, 0.5809, 0.8152], ["Ti", 0.6931, 0.6671, 0.657], ["O", 0.4345, 0.4522, 0.7947], ["O", 0.2649, 0.9422, 0.8023], ["Nd", 0.0038, 0.5268, 0.8775], ["O", 0.1529, 0.0711, 0.9099], ["Nd", 0.5594, 0.328, 0.804], ["Ti", 0.025, 0.3607, 0.9398], ["O", 0.8279, 0.6708, 0.6347], ["Ti", 0.7025, 0.5014, 0.9308], ["O", 0.6818, 0.5656, 0.8223], ["O", 0.0422, 0.0877, 0.6938], ["Nd", 0.2789, 0.7265, 0.7865], ["O", 0.9723, 0.4535, 0.7465], ["O", 0.6857, 0.0008, 0.8978], ["O", 0.4759, 0.4222, 0.7357], ["O", 0.2869, 0.0579, 0.7229], ["O", 0.2372, 0.6988, 0.6962], ["O", 0.7869, 0.5484, 0.7718], ["O", 0.0069, 0.5135, 0.6307], ["O", 0.1949, 0.4582, 0.7861], ["Ti", 0.5137, 0.3658, 0.6517], ["Ti", 0.1153, 0.4488, 0.6499], ["Nd", 0.6441, 0.1564, 0.6672], ["O", 0.6845, 0.3667, 0.9588], ["O", 0.6544, 0.8039, 0.6378], ["O", 0.4447, 0.719, 0.9089], ["Ti", 0.3392, 0.4699, 0.7641], ["O", 0.4597, 0.9535, 0.6967], ["Nd", 0.719, 0.6455, 0.8705], ["O", 0.7963, 0.4028, 0.8236], ["O", 0.1999, 0.4816, 0.9175], ["O", 0.2554, 0.9733, 0.8624], ["O", 0.2266, 0.422, 0.6785], ["O", 0.8984, 0.6471, 0.7187], ["Nd", 0.0059, 0.9108, 0.7247], ["Nd", 0.6553, 0.8323, 0.9309], ["O", 0.8629, 0.2106, 0.9589], ["O", 0.0774, 0.4346, 0.8422], ["Ti", 0.2675, 0.0028, 0.7652], ["Nd", 0.9137, 0.0101, 0.7892], ["O", 0.1524, 0.8351, 0.6366], ["Nd", 0.5976, 0.7084, 0.8013], ["O", 0.6167, 0.355, 0.9047], ["O", 0.6534, 0.5034, 0.6771], ["O", 0.6709, 0.1965, 0.7852], ["O", 0.8115, 0.6717, 0.9587], ["O", 0.4522, 0.0506, 0.9059], ["O", 0.4354, 0.6543, 0.7606], ["Nd", 0.4231, 0.8907, 0.8753], ["O", 0.7983, 0.1488, 0.6355], ["Ti", 0.1892, 0.1686, 0.9431], ["O", 0.3624, 0.2114, 0.6322], ["Ti", 0.2234, 0.0382, 0.8314], ["O", 0.326, 0.1629, 0.9615], ["O", 0.5193, 0.5116, 0.6329], ["O", 0.4983, 0.621, 0.6934], ["Ti", 0.9553, 0.6031, 0.7528], ["O", 0.1333, 0.8611, 0.6921], ["O", 0.0231, 0.0061, 0.9592], ["Nd", 0.2814, 0.4476, 0.8333], ["O", 0.3299, 0.3342, 0.9199], ["O", 0.5401, 0.04, 0.8387], ["O", 0.1715, 0.7305, 0.8994], ["O", 0.3947, 0.2896, 0.6864], ["O", 0.9891, 0.424, 0.6796], ["Ti", 0.2818, 0.8587, 0.7138], ["O", 0.8531, 0.5948, 0.907], ["Nd", 0.997, 0.6483, 0.6686], ["Ti", 0.3938, 0.513, 0.9081], ["O", 0.8443, 0.1354, 0.8231], ["O", 0.8316, 0.8463, 0.8994], ["O", 0.556, 0.9704, 0.9604], ["O", 0.9131, 0.3338, 0.909], ["O", 0.1316, 0.7945, 0.7489], ["Nd", 0.0053, 0.2928, 0.7159], ["O", 0.4185, 0.1889, 0.7663], ["O", 0.5893, 0.584, 0.9202], ["O", 0.4338, 0.4978, 0.8719], ["O", 0.1131, 0.0247, 0.7677], ["O", 0.1415, 0.299, 0.9612], ["Nd", 0.8574, 0.0118, 0.6625], ["O", 0.0596, 0.0441, 0.8321], ["O", 0.162, 0.8195, 0.9599], ["O", 0.7971, 0.819, 0.7579], ["O", 0.7379, 0.8334, 0.8403], ["O", 0.2835, 0.6135, 0.6337], ["Nd", 0.9497, 0.357, 0.795], ["Ti", 0.6624, 0.0711, 0.8115], ["Nd", 0.1936, 0.0481, 0.6618], ["O", 0.5936, 0.2299, 0.7177], ["Nd", 0.6364, 0.0585, 0.7422], ["O", 0.6407, 0.3254, 0.6351], ["Ti", 0.3616, 0.4393, 0.7004], ["Nd", 0.3843, 0.1973, 0.8888], ["O", 0.3653, 0.2246, 0.8362], ["Nd", 0.6839, 0.6268, 0.7267], ["Nd", 0.016, 0.8294, 0.9252]]}, "definitions": "The barrier for holes is the channel's valence edge less the insulator's, and that for electrons is the insulator's conduction edge less the channel's. By our own rule, the glass's valence edge passes over one filled level for every 20 anions, which in oxides usually puts it 0.2 to 0.7 eV under the highest, and with nitrogen can put it further. Its conduction edge passes over up to as many empty levels that are spread over fewer than ten atoms.", "run_times": ["r²SCAN and HSE06 on the channel's crystal in our DFT code (4 atoms): 11 s on 16 vCPUs (Intel Xeon).", "melt, quench and vibrations of the glass with PET-MAD, 6 runs (100 atoms): 1,339 to 1,452 s each on 4 vCPUs (AMD EPYC).", "r²SCAN relaxation of the glass in our DFT code, 6 runs (100 atoms): 347 to 812 s each on 16 vCPUs (AMD EPYC, Intel Xeon).", "levels of the glass in our DFT code, once with HSE06 and twice with dielectric-dependent PBE0, 6 runs (100 atoms): 278 to 523 s each on 16 vCPUs (AMD EPYC, Intel Xeon).", "melt and quench of the insulator on the channel with PET-MAD, 10 runs (285 atoms): 710 to 1,523 s each on 16 vCPUs (AMD EPYC, Intel Xeon).", "r²SCAN relaxation of the stack in our DFT code, 10 runs (375 atoms): 509 to 1,657 s each on 16 vCPUs (AMD EPYC, Intel Xeon)."]}